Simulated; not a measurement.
{"formula": "Na2Ca2NpO6", "space_group": "C2/m", "property": "electric field gradients and quadrupole couplings", "method": {"name": "r²SCAN+U (U = 1 eV on Np)", "program": "dft", "known_error": "In our tests on 74 crystals, none a known magnet or with a U, 83 quadrupole couplings lay typically 10% from the measured ones, but small ones can be far off, and in four salts with nearly degenerate d orbitals Fe's Mössbauer splittings were mostly 1.6 to 3 times too large."}, "notes": ["The gradients are for atoms at rest. Vzz is the tensor's principal value of largest size. A coupling is the size of eQVzz/h, for the isotope's tabulated quadrupole moment Q (Stone, IAEA, INDC(NDS)-0833, 2021). A site's number counts its element's sites in the structure's order.", "Spin–orbit coupling is left out, which can move the gradients at and beside Np. In our tests it moved some heavy elements' by next to nothing, and Bi's in Bi₂Se₃ by over half.", "The gradients are those of the magnetic state, whose order, uneven filling of the orbitals or slight distortion can give a site a gradient or an asymmetry that the structure's symmetry forbids. Where it makes a site's atoms differ, the largest is given. An NQR line leaves out the hyperfine field of that order, which would split it.", "The remaining notes are on the crystal's structure and ground state.", "The ground state's moments on neptunium are the spins alone, without the orbital moments that spin–orbit coupling brings. The real moments on neptunium, and their order, may be quite different, or they may vanish.", "With spin–orbit coupling a gap in r²SCAN+U is usually too narrow, so it needn't be nearer the real one than the gap without.", "r²SCAN+U can choose the wrong magnetic order, or give one to a crystal that really has none."], "caution": "The crystal's structure or ground state is in some doubt; see the notes after the results.", "values": {"sites": {"Na": {"Vzz_1e21_V_per_m2": -0.67, "asymmetry": 0.27, "Vzz_axis": "towards a neighbouring O", "isotope": "23Na", "quadrupole_coupling_size_MHz": 1.7, "highest_NQR_line_MHz": 0.859}, "Ca": {"Vzz_1e21_V_per_m2": 3.23, "asymmetry": 0.04, "isotope": "43Ca", "quadrupole_coupling_size_MHz": 3.18, "highest_NQR_line_MHz": 0.682}, "Np": {"Vzz_1e21_V_per_m2": null}, "O1": {"Vzz_1e21_V_per_m2": 1.97, "asymmetry": 0.19, "isotope": "17O", "quadrupole_coupling_size_MHz": 1.22, "highest_NQR_line_MHz": 0.364}, "O2": {"Vzz_1e21_V_per_m2": 2.74, "asymmetry": 0.5, "isotope": "17O", "quadrupole_coupling_size_MHz": 1.69, "highest_NQR_line_MHz": 0.486}}}, "structure": {"cell": {"a": 5.977, "b": 10.051, "c": 5.807, "beta": 109.87}, "sites": [["Na", "4g", 0, 0.1707, 0], ["Ca", "4h", 0, 0.3374, 0.5], ["Np", "2c", 0, 0, 0.5], ["O", "4i", 0.2195, 0, 0.2961], ["O", "8j", 0.2101, 0.1554, 0.7034]], "relaxed_in": "r²SCAN+U (U = 1 eV on Np)", "starting_structure": "a calculated one from the Alexandria database"}, "ground_state": {"method": "r²SCAN+U", "program": "dft", "energy_above_hull_meV_per_atom": 57, "magnetic_order": "ferromagnetic", "kind_of_order_is_decided_in_this_method": false}, "notes_on_the_results": {"notes": ["In 10²¹ V/m², Vzz comes out as +34.4 (asymmetry 0.66) at Np. That isn't given as a value, since the f shell may be partly filled, and this calculation can't be relied on for which of its orbitals are filled.", "The remaining notes are on the crystal's structure and ground state.", "The magnetic order is undecided, since the lowest states are too close to rank with confidence.", "The electrons with a U may settle in several states, and this is the lowest that a search found in this cell."]}, "run_times": {"this_property": ["r²SCAN+U single point with electric field gradients (11 atoms, 294 k-points, spin-polarised): 38 s on 16 vCPUs (Intel Xeon)."]}}